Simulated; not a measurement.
{"formula": "YCu3O4", "space_group": "Pm-3n", "property": "optical response and colour of a metal", "method": {"name": "r²SCAN+U (U = 3 eV on Cu)", "program": "dft", "known_error": "In our tests on 21 metals, its reflectance near 633 nm missed the measured one by 4 percentage points in the median, but by 19 to 28 in copper, TiN and AuAl₂, and in an earlier test by 38 in VN."}, "notes": ["The spectrum is that of independent particles, without local fields or spin–orbit coupling. The free electrons' damping isn't calculated, but taken as 0.1 eV. The transitions between bands are smeared by 0.1 eV, and their lifetimes, which would smooth peaks and dips, are left out.", "A reflectance is a flat surface's at normal incidence, and the colour is that of its mirror reflection in daylight. They and ε are means over polarisations. The film is free-standing and has that mean ε, and the sunlight is AM1.5G. The sphere is far smaller than the wavelength, and a value for a range is a mean over photon energy.", "r²SCAN+U puts the filled d bands of Cu too high, so any transitions from them begin too low, in a true metal by some tenths of an eV. These are the figures of the magnetic order that is given, and can change much with that order. The plasma energy and colour can be far off if the moments are false.", "The lowest plasmon is taken as the first energy at which ε₁ rises through zero with an ε₂ under 2, or under 5 if that zero is sharp. The strongest peak of energy loss can lie far higher.", "The remaining notes are on the crystal's structure and ground state.", "r²SCAN+U can choose the wrong magnetic order, or give one to a crystal that really has none."], "caution": "The crystal's structure or ground state is in some doubt; see the notes after the results.", "structure": {"cell": {"a": 5.611}, "sites": [["Y", "2a", 0, 0, 0], ["Cu", "6c", 0.25, 0, 0.5], ["O", "8e", 0.25, 0.25, 0.25]], "relaxed_in": "r²SCAN+U (U = 3 eV on Cu)", "starting_structure": "a calculated one from the Alexandria database"}, "values": {"unscreened_plasma_energy_of_free_electrons_eV": 2.03, "lowest_plasmon_eV": 1.32, "interband_onset_eV": null, "width_of_clear_window_above_plasmon_eV": 1.22, "reflectance_percent": {"450 nm": 20, "550 nm": 15, "633 nm": 10, "650 nm": 10}, "permittivity_at_633_nm": {"ε1": 3.8, "ε2": 0.11}, "interband_ε2": {"0.5 eV": 18, "0.75 eV": 4.1, "1 eV": 2.5, "1.25 eV": 0.7, "1.5 eV": 0.22, "2 eV": 0.06, "3 eV": 3.0, "5 eV": 4.6}, "colour_CIELAB": {"L*": 45, "a*": -4, "b*": -12, "C*": 12}, "sunlight_absorbed_by_an_opaque_piece_percent": 74, "daylight_through_a_10_nm_film_percent": 92, "absorption_of_a_small_sphere_in_water_um2_per_um3": {"400 to 700 nm": 3.2, "700 to 1350 nm": 16}, "mean_interband_ε2_from_800_to_2500_nm": 3.3}, "ground_state": {"method": "r²SCAN+U", "program": "dft", "energy_above_hull_meV_per_atom": 89, "magnetic_order": "ferromagnetic", "kind_of_order_is_decided_in_this_method": false}, "notes_on_the_results": {"notes": ["With the transitions between bands, the lowest plasmon lies at 1.32 eV, where the mean ε₁ rises through zero and ε₂, with the free electrons' part, is 0.68.", "Up to 8 eV, the mean ε₂ of the transitions between bands has a local peak of 4.6 at 5.1 eV. It is already over 1 at 0.3 eV, the lowest energy that is looked at, so no onset is given. But it falls under 1 higher up. Counting only energies below 5 eV, it stays there longest from 1.19 eV, and that stretch ends at 2.54 eV. It stays under 1 from the plasmon up to 2.54 eV, which is a clear window of 1.22 eV.", "Between 0.5 and 5 eV, a small sphere of it in water absorbs with its most prominent peak at 1.09 eV, where its cross-section for each volume is 51 μm² per μm³ and ε is −2.8 + 2.0i. The sphere's plasmon needs ε₁ near −3.5 and a small ε₂.", "The remaining notes are on the crystal's structure and ground state.", "The magnetic order is undecided, since the lowest states are too close to rank with confidence.", "The crystal comes out as a metal with its U, which suits insulators: a U favours moments, and an order of charges or orbitals that would open a gap can be missed."]}, "run_times": {"this_property": ["r²SCAN+U single point with independent-particle optics (16 atoms, 500 k-points, 69 empty bands, spin-polarised): 31 min on 4 vCPUs (AMD EPYC)."]}}